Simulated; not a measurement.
{"formula": "K3Fe(CN)6", "space_group": "P2_1/c", "property": "orbital make-up of the electronic states", "method": {"name": "r²SCAN, with Löwdin's projections of the states", "program": "our DFT code", "known_error": "In our tests on 61 crystals, our DFT code and VASP agreed within 0.05 eV on a centre and 1 point on a share nine times in ten, but another choice of orbitals often changes a share by 10 to 60% of itself, and typically moves a centre by 0.1 eV, or by 0.3 for an early metal's d and 0.7 for a metal's p."}, "notes": ["Our DFT code projects the states on free atoms' orbitals, made orthogonal by Löwdin's method, and our own script averages over energy, so counts and shares are approximate.", "A shell's centre is the mean energy of the middle 80% of its filled states, over all its element's atoms, and its marks are the means around their 10% and 90% points. Its count includes its share of the bonds, so a formally empty shell has one too.", "What a shell has below the lowest energy that is counted, as in the 2s bands of N, O and F, is left out, so its count can be short.", "Energies are from the valence-band top, and states are counted down to −12 eV, or −17 for K 3p. A shell may have gaps between its marks, so its centre is a mean and needn't be a level. Weight in a distant band can pull a mark far out, and the centre too.", "The shares of the highest filled and the lowest empty state are means over any states that are degenerate with them. Those within 0.3 eV can differ, since a flatter band nearby can outweigh that state.", "The rest of the states lies in shells that aren't named, such as most elements' outer s, or in no orbital, as between the atoms. Most metals' empty p shells aren't projected on, so their neighbours' counts and shares take in part of that weight.", "The remaining notes are on the crystal's structure and ground state.", "r²SCAN can choose the wrong magnetic order, or give one to a crystal that really has none."], "caution": "The crystal's structure or ground state is in some doubt; see the notes after the results.", "structure": {"cell": {"a": 8.266, "b": 13.526, "c": 13.213, "beta": 128.1}, "sites": [["K", "4e", 0.1098, 0.2421, 0.4829], ["K", "4e", 0.1351, 0.0007, 0.7608], ["K", "4e", 0.336, 0.5007, 0.7121], ["Fe", "4e", 0.3922, 0.7459, 0.016], ["C", "4e", 0.1761, 0.6621, 0.4619], ["C", "4e", 0.2236, 0.6863, 0.8489], ["C", "4e", 0.287, 0.6533, 0.0721], ["C", "4e", 0.3892, 0.1541, 0.4241], ["C", "4e", 0.4413, 0.1924, 0.8186], ["C", "4e", 0.4983, 0.1585, 0.0342], ["N", "4e", 0.0475, 0.6062, 0.4344], ["N", "4e", 0.1234, 0.6494, 0.7477], ["N", "4e", 0.2237, 0.6005, 0.1099], ["N", "4e", 0.2534, 0.0998, 0.3863], ["N", "4e", 0.3456, 0.1502, 0.721], ["N", "4e", 0.4277, 0.1003, 0.062]], "relaxed_in": "r²SCAN", "starting_structure": "a measured one from the Crystallography Open Database"}, "values": {"filled_shells": {"K 3p": {"electrons_per_atom": 6.0, "centre_eV": -11.8, "lower_mark_eV": -11.9, "upper_mark_eV": -11.7}, "Fe 3d": {"electrons_per_atom": 6.6, "centre_eV": -2.14, "lower_mark_eV": -5.6, "upper_mark_eV": 0.0}, "C 2p": {"electrons_per_atom": 2.5, "centre_eV": -3.37, "lower_mark_eV": -6.3, "upper_mark_eV": -1.9}, "N 2p": {"electrons_per_atom": 3.7, "centre_eV": -2.72, "lower_mark_eV": -4.5, "upper_mark_eV": -1.6}}, "shares_within_0.3_eV_of_the_valence_band_top_percent": {"Fe 3d": 74, "N 2p": 24, "C 2p": 1, "the rest": 1}, "shares_within_0.3_eV_of_the_conduction_band_bottom_percent": {"Fe 3d": 74, "N 2p": 24, "C 2p": 1, "the rest": 1}, "shares_of_the_highest_filled_state_percent": {"Fe 3d": 74, "N 2p": 24, "C 2p": 1, "the rest": 1}, "shares_of_the_lowest_empty_state_percent": {"Fe 3d": 74, "N 2p": 23, "C 2p": 1, "the rest": 2}}, "ground_state": {"method": "r²SCAN", "program": "our DFT code", "energy_above_hull_meV_per_atom": 118, "magnetic_order": "antiferromagnetic", "kind_of_order_is_decided_in_this_method": false}, "notes_on_the_results": {"notes": ["The highest energy at which K 3p holds most of the states is −11.67 eV, and the next band begins 3.45 eV above that.", "The remaining notes are on the crystal's structure and ground state.", "The crystal's relaxation began in space group Pbcn with 64 atoms in the primitive cell, and didn't keep that symmetry.", "The magnetic order is undecided, since the lowest states are too close to rank with confidence.", "The gap depends on the order: in r²SCAN and on the same k-points, another state, with a net moment of 1.0 μB per formula unit, has a gap that is 0.08 eV narrower.", "Without a U, the gap in r²SCAN of a compound with moments on an open d shell can be several times too narrow."]}, "run_times": {"this_property": ["Our DFT code, r²SCAN single point with density of states (128 atoms, 3×3×3 k-mesh, 100-point k-mesh for the density of states, spin-polarised): 77 min on 16 vCPUs (AMD EPYC)."]}}